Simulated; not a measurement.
{"formula": "Au5Zn5Al2", "space_group": "R-3m", "property": "electric field gradients and quadrupole couplings", "method": {"name": "r²SCAN", "program": "dft", "known_error": "In our tests on 74 crystals, 83 quadrupole couplings of various elements lay typically 10% from the measured ones, and within 25% four times in five, though small ones can be far off."}, "notes": ["Spin–orbit coupling is left out, which can move the gradients at and beside Au. In our tests it moved some heavy elements' by next to nothing, and Bi's in Bi₂Se₃ by over half."], "caution": "Some of these results are doubtful; see the notes after them.", "values": {"sites": null}, "structure": {"cell": {"a": 4.356, "c": 36.077}, "sites": [["Au", "3a", 0, 0, 0], ["Au", "6c", 0, 0, 0.1433], ["Au", "6c", 0, 0, 0.3877], ["Zn", "3b", 0, 0, 0.5], ["Zn", "6c", 0, 0, 0.2209], ["Zn", "6c", 0, 0, 0.3039], ["Al", "6c", 0, 0, 0.0743]], "relaxed_in": "r²SCAN", "starting_structure": "a calculated one from the Alexandria database"}, "ground_state": {"method": "r²SCAN", "program": "dft", "energy_above_hull_meV_per_atom": 84, "magnetic_order": "none"}, "notes_on_the_results": {"notes": ["The gradients are for atoms at rest. Vzz is the tensor's principal value of largest size, in 10²¹ V/m², and η its asymmetry. C_Q is the size of eQVzz/h, for ¹⁹⁷Au, which has spin 3/2 and Q = +547 mb (Stone, IAEA, INDC(NDS)-0833, 2021). A site's number counts its element's sites in the structure's order. None is given as a value, since a gradient at Au didn't settle.", "The gradient at Au1 didn't settle, since its Vzz of about −1.33 changes by 0.64 on a coarser mesh of k-points.", "At Au2, Vzz = −3.54 along c (towards a neighbouring Al) and η = 0.03, so ¹⁹⁷Au has C_Q = 46.8 MHz and its NQR line at 23.4 MHz. A coarser mesh of k-points changes it by 18%.", "At Au3, Vzz = +13.0 along c and η = 0.02, so ¹⁹⁷Au has C_Q = 172 MHz and its NQR line at 86.1 MHz.", "By Löwdin's projections, Au2's d orbitals hold 9.74 electrons, and dxy + dx²−y² − (dxz + dyz)/2 − dz² is +0.04, with z along the axis of Vzz; Au3's d orbitals hold 9.70 electrons, and dxy + dx²−y² − (dxz + dyz)/2 − dz² is −0.08, with z along the axis of Vzz. These counts move charge from anions to cations, so they compare only between sites with like neighbours, and to about 0.03 electron. A positive imbalance makes Vzz more positive, but uneven p orbitals, which aren't counted, often outweigh it.", "Vzz at other sites: Zn1 +8.41, Zn2 +0.41, Zn3 +3.52, Al −1.41.", "At another element's site that isn't called unsure, a coarser mesh of k-points may change the gradient by up to a quarter, or by 0.04 × 10²¹ V/m² where it is small.", "The remaining notes are on the crystal's structure and ground state.", "The crystal's relaxation began in space group C2/m with 12 atoms in the primitive cell, and ended within 0.03 Å of the higher symmetry of space group R-3m."]}, "run_times": {"this_property": ["r²SCAN single point with electric field gradients, 2 runs (12 atoms, 800 eV cutoff): 40 s (512 k-points) and 95 s (960 k-points) on 16 vCPUs (AMD EPYC).", "r²SCAN single point (12 atoms, 512 k-points): 21 s on 16 vCPUs (AMD EPYC).", "Together these used 42 vCPU-minutes."]}}